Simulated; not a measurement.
{"formula": "Cs2ZrIBr5", "space_group": "I4mm", "property": "band gap under pressure", "method": {"name": "r²SCAN+rVV10, from cells of slightly less and more volume with the shape and atoms relaxed, at 0 K", "program": "dft", "known_error": "In our tests of r²SCAN on nine mostly stiff crystals without moments, the gap's dE/d ln V was on average 1.0 eV from the measured one and its dE/dP 7 meV per GPa, though a soft crystal's error per GPa can be many times that."}, "notes": ["The slopes leave out spin–orbit coupling, which can change them.", "The remaining notes are on the crystal's structure and ground state.", "The gap of a halide in r²SCAN+rVV10 is typically 25 to 35% too narrow, by our tests.", "With spin–orbit coupling a gap in r²SCAN+rVV10 is usually too narrow, so it needn't be nearer the real one than the gap without."], "values": {"gap_slope_with_pressure_meV_per_GPa": -102, "gap_slope_with_log_volume_eV": 1.49, "least_direct_gap_slope_with_log_volume_eV": 1.62, "hydrostatic_bulk_modulus_GPa": 14.5}, "structure": {"cell": {"a": 7.752, "c": 10.943}, "sites": [["Cs", "4b", 0, 0.5, 0], ["Zr", "2a", 0, 0, 0.2469], ["I", "2a", 0, 0, 0.51], ["Br", "2a", 0, 0, 0.0067], ["Br", "8c", 0.2399, 0.2399, 0.2515]], "relaxed_in": "r²SCAN+rVV10", "starting_structure": "a calculated one from the Alexandria database"}, "ground_state": {"method": "r²SCAN+rVV10", "program": "dft", "energy_above_hull_meV_per_atom": 7, "band_gap_eV": 2.54, "band_gap_with_spin_orbit_eV": 2.31, "magnetic_order": "none"}, "notes_on_the_results": {"notes": ["With 2% less and more volume (steps of 0.02 in ln V), and the shape and atoms relaxed, the pressure changes by +0.31 and −0.27 GPa, which is a bulk modulus of 14.5 GPa. Each 1% of volume changes a by 0.34% and c by 0.32%.", "The r²SCAN+rVV10 gap changes by −30 meV when squeezed and by +29 meV when stretched, so dE/d ln V is 1.49 eV and dE/dP is −102.4 meV per GPa.", "The least direct gap changes by −33 meV when squeezed and by +32 meV when stretched, so its dE/d ln V is 1.62 eV and its dE/dP is −111.5 meV per GPa."]}, "run_times": {"this_property": ["r²SCAN+rVV10 relaxation in a fixed cell, 7 runs (9 atoms, 5×5×5 k-mesh): from 5 s (2 steps) to 25 s (1 step) on 16 vCPUs, summing to 90 s.", "r²SCAN+rVV10 single point with band energies, 3 runs (9 atoms, 3×3×3 k-mesh, bands at 32 k-points): 10 to 17 s each on 4 vCPUs, summing to 44 s.", "Together these used 27 vCPU-minutes."]}}